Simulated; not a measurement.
{"formula": "Mg2Rh2Zn3", "space_group": "C2/m", "property": "electric field gradients and quadrupole couplings", "method": {"name": "r²SCAN", "program": "dft", "known_error": "In our tests on 74 crystals, 83 quadrupole couplings of various elements lay typically 10% from the measured ones, and within 25% four times in five, though small ones can be far off."}, "notes": ["The gradients are for atoms at rest. Vzz is the tensor's principal value of largest size. A coupling is the size of eQVzz/h, for the isotope's tabulated quadrupole moment Q (Stone, IAEA, INDC(NDS)-0833, 2021). A site's number counts its element's sites in the structure's order."], "caution": "Some of these results are doubtful; see the notes after them.", "values": {"sites": {"Mg": {"Vzz_1e21_V_per_m2": 0.34, "asymmetry": 0.31, "isotope": "25Mg", "quadrupole_coupling_size_MHz": 1.64, "highest_NQR_line_MHz": 0.484}, "Rh": {"Vzz_1e21_V_per_m2": -1.33, "asymmetry": 0.1}, "Zn1": {"Vzz_1e21_V_per_m2": 6.9, "asymmetry": 0.49, "Vzz_axis": "at 86° to its shortest bond (to Rh)", "isotope": "67Zn", "quadrupole_coupling_size_MHz": 20.4, "highest_NQR_line_MHz": 5.86}, "Zn2": {"Vzz_1e21_V_per_m2": -4.72, "asymmetry": 0.16, "Vzz_axis": "at 41° to its shortest bond (to Rh)", "isotope": "67Zn", "quadrupole_coupling_size_MHz": 13.9, "highest_NQR_line_MHz": 4.15}}}, "structure": {"cell": {"a": 9.728, "b": 3.163, "c": 6.744, "beta": 97.9}, "sites": [["Mg", "4i", 0.1267, 0, 0.4282], ["Rh", "4i", 0.4148, 0, 0.2582], ["Zn", "2a", 0, 0, 0], ["Zn", "4i", 0.2903, 0, 0.8672]], "relaxed_in": "r²SCAN", "starting_structure": "a calculated one from the Alexandria database"}, "ground_state": {"method": "r²SCAN", "program": "dft", "energy_above_hull_meV_per_atom": 38, "magnetic_order": "none"}, "notes_on_the_results": {"notes": ["At Mg and Rh, a coarser mesh of k-points may change the gradient by up to a quarter, or by 0.04 × 10²¹ V/m² where it is small."]}, "run_times": {"this_property": ["r²SCAN single point with electric field gradients, 2 runs (7 atoms): 18 s (1,920 k-points) and 38 s (4,056 k-points) on 16 vCPUs (AMD EPYC)."]}}